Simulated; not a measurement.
{"formula": "Ti2TaAu", "space_group": "P4/mmm", "property": "relaxed structure and formation energy", "method": {"name": "r²SCAN", "program": "our DFT code", "known_error": "On alloys and other crystals with few anions or none in our tests, it missed measured formation enthalpies by 0.05 eV per atom and volumes by 1.5% on average. Its competing phases and elements may have used any of our builds. Put on one zero, their energies agreed within 0.13 meV per atom in nine of ten, but about one magnetic run in fifty ended in another state."}, "notes": ["A learned potential took the relaxation's first steps, and DFT finished it. No distortion of lower symmetry was looked for, except any that an order of spins or orbitals brings, so the crystal may be unstable against one.", "The values with spin–orbit coupling rest on a further run, with no atom moved. All the others leave it out. In our tests on six compounds, our DFT code and VASP differed by 0.01 eV per atom on average in the coupling's effect on the formation energy.", "The hull is built from a list of measured and predicted phases of these elements, in the same method. Most of those were relaxed by a learned potential and then loosely by DFT, which in a few left the potential's cell as it was.", "In our tests the cohesive energies of 22 transition metals missed by 0.4 eV per atom on average, and a compound carries its elements' errors in proportion.", "The states at the Fermi level are averaged over about 0.1 eV.", "The formation energy is relative to ω-Ti (lower in r²SCAN than its usual form), bcc Ta and fcc Au.", "Our list of phases has no other structure of this formula, so none was compared."], "structure": {"cell": {"a": 3.248, "c": 6.448}, "sites": [["Ti", "2g", 0, 0, 0.2441], ["Ta", "1c", 0.5, 0.5, 0], ["Au", "1d", 0.5, 0.5, 0.5]], "relaxed_in": "r²SCAN", "before_relaxation": {"source": "a calculated one from the Alexandria database", "space_group": "P4/mmm", "cell": {"a": 3.27, "c": 6.445}, "sites": [["Ti", "2g", 0, 0, 0.2432], ["Ta", "1c", 0.5, 0.5, 0], ["Au", "1d", 0.5, 0.5, 0.5]]}}, "values": {"formation_energy_eV_per_atom": -0.254, "energy_above_hull_meV_per_atom": 61, "cohesive_energy_eV_per_atom": 5.44, "band_gap_eV": 0.0, "states_at_fermi_level_per_eV_per_atom": 0.93, "unenhanced_sommerfeld_coefficient_mJ_per_K2_per_mol_of_atoms": 2.2, "density_g_per_cm3": 11.57, "volume_Å3_per_atom": 17.0, "magnetic_order": "none", "list_of_orders": [{"order": "spins opposed in all of the Ti–Ti pairs at 3.15 Å (0.3 μB on Ti)", "energy_meV_per_magnetic_atom": -0.6}, {"order": "no moments", "energy_meV_per_magnetic_atom": 0}], "formation_energy_with_spin_orbit_eV_per_atom": -0.282, "band_gap_with_spin_orbit_eV": 0.0, "states_at_fermi_level_with_spin_orbit_per_eV_per_atom": 0.88, "dimensions_of_bonding": 3, "is_polar": false, "nearest_neighbours_Å": {"Ti–Ta": 2.78, "Ti–Au": 2.83}, "neighbours": {"Ti": "4 Ta at 2.78 Å, 4 Au at 2.83 Å and 6 Ti (1 at 3.15, 4 at 3.25 and 1 at 3.30 Å)", "Ta": "8 Ti at 2.78 Å, 2 Au at 3.22 Å and 4 Ta at 3.25 Å", "Au": "8 Ti at 2.83 Å, 2 Ta at 3.22 Å and 4 Au at 3.25 Å"}, "lowest_mixture_of_other_formulas": [{"formula": "Ti3Au", "space_group": "Pm-3n", "share_of_atoms": 0.5, "formation_energy_eV_per_atom": -0.387, "structure_is_from": "the Materials Project"}, {"formula": "TiAu", "space_group": "Pmma", "share_of_atoms": 0.25, "formation_energy_eV_per_atom": -0.478, "structure_is_from": "the Materials Project"}, {"formula": "Ta", "space_group": "P-42_1m", "share_of_atoms": 0.25, "formation_energy_eV_per_atom": -0.01, "lies_below_the_elements_reference": true, "structure_is_from": "the Materials Project"}], "energy_above_that_mixture_meV_per_atom": 61}, "notes_on_the_results": {"notes": ["This is the lowest state found from 14 collinear starts. The list's distances and energies, per Ti, are from rougher runs with fewer k-points, on the structure relaxed from parallel spins. With the two compared states relaxed and with the full k-points, none of them lies lower."]}, "run_times": {"relaxation_and_ground_state": ["The learned potential PET-MAD, first guess at the structure, which DFT may not use (4 atoms): 11 s on 4 vCPUs (Intel Xeon).", "Our DFT code, r²SCAN single point, 17 runs: from 6 s (4 atoms, 486 k-points, light settings) to 20 s (8 atoms, 256 k-points, spin-polarised, light settings) on 4 vCPUs (AMD EPYC), summing to 3.7 min.", "Our DFT code, r²SCAN single point, 2 runs (8 atoms, 1,600 k-points, spin-polarised): 32 to 33 s each on 16 vCPUs (AMD EPYC).", "Our DFT code, r²SCAN relaxation (4 atoms, 512 k-points, 4 steps): 8 s on 4 vCPUs (AMD EPYC).", "Our DFT code, r²SCAN relaxation, 2 runs (4 atoms): 12 s (3,150 k-points, 5 steps) and 29 s (3,200 k-points, 4 steps) on 16 vCPUs.", "Our DFT code, r²SCAN single point with band energies (4 atoms, 648 k-points, bands at 269 k-points): 21 s on 4 vCPUs (Intel Xeon).", "Our DFT code, r²SCAN single point with density of states (4 atoms, 2,000 k-points): 14 s on 4 vCPUs (AMD EPYC).", "Our DFT code, r²SCAN+SOC single point with density of states (4 atoms, 2,000 k-points): 14 s on 16 vCPUs (AMD EPYC).", "Together these used 50 vCPU-minutes."]}}